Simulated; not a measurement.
{"formula": "Zn3Al13", "space_group": "Amm2", "property": "optical response and colour of a metal", "method": {"name": "r²SCAN", "program": "dft", "known_error": "In our tests on 21 metals, its reflectance near 633 nm missed the measured one by 4 percentage points in the median, but by 19 to 28 in copper, TiN and AuAl₂, and in an earlier test by 38 in VN."}, "notes": ["The spectrum is that of independent particles, without local fields or spin–orbit coupling. The free electrons' damping isn't calculated, but taken as 0.1 eV. The transitions between bands are smeared by 0.1 eV, and their lifetimes, which would smooth peaks and dips, are left out.", "A reflectance is a flat surface's at normal incidence, and the colour is that of its mirror reflection in daylight. They and ε are means over polarisations. The film is free-standing and has that mean ε, and the sunlight is AM1.5G. The sphere is far smaller than the wavelength, and a value for a range is a mean over photon energy. The dip is the lowest clear local minimum from 390 to 750 nm, and its place is only rough.", "The lowest plasmon is taken as the first energy at which ε₁ rises through zero with an ε₂ under 2, or under 5 if that zero is sharp. The strongest peak of energy loss can lie far higher. Over 8 eV ε₁ often grazes zero, so the plasmon can be many eV wide, and another zero could have counted. Its energy hasn't been tested against measurement."], "structure": {"cell": {"a": 8.02, "b": 7.903, "c": 7.944}, "sites": [["Zn", "2a", 0, 0, 0], ["Zn", "4c", 0.2498, 0, 0.2519], ["Al", "2a", 0, 0, 0.5012], ["Al", "2b", 0.5, 0, 0.002], ["Al", "2b", 0.5, 0, 0.5018], ["Al", "4c", 0.2498, 0, 0.7514], ["Al", "4d", 0, 0.2479, 0.2511], ["Al", "4e", 0.5, 0.2489, 0.2517], ["Al", "8f", 0.2493, 0.2489, 0.0016]], "relaxed_in": "r²SCAN", "starting_structure": "a calculated one from the Alexandria database"}, "values": {"unscreened_plasma_energy_of_free_electrons_eV": 9.95, "least_unscreened_plasma_energy_over_polarisations_eV": 9.86, "polarisation_of_plasmon_and_onset": "none, as they are those of the mean ε", "lowest_plasmon_eV": 15.76, "interband_onset_eV": null, "reflectance_percent": {"450 nm": 89, "550 nm": 87, "633 nm": 85, "650 nm": 84}, "permittivity_at_633_nm": {"ε1": -47, "ε2": 37}, "dip_in_reflectance": {"wavelength_nm": 700, "reflectance_percent": 80}, "interband_ε2": {"0.5 eV": 116, "0.75 eV": 76, "1 eV": 32, "1.25 eV": 22, "1.5 eV": 19, "2 eV": 33, "3 eV": 7.9, "5 eV": 1.4}, "plasmonic_quality_−ε1/ε2_at_633_nm": 1.3, "colour_CIELAB": {"L*": 95, "a*": -1, "b*": -1, "C*": 2}, "sunlight_absorbed_by_an_opaque_piece_percent": 10, "daylight_through_a_10_nm_film_percent": 7, "width_of_hyperbolic_range_eV": 0.0, "absorption_of_a_small_sphere_in_water_um2_per_um3": {"400 to 700 nm": 3.2, "700 to 1350 nm": 1.0}, "mean_interband_ε2_from_800_to_2500_nm": 46}, "ground_state": {"method": "r²SCAN", "program": "dft", "energy_above_hull_meV_per_atom": 27, "magnetic_order": "none"}, "notes_on_the_results": {"notes": ["The free electrons' plasma energy is 9.95 eV (10.1 along a, 9.9 along b and 9.9 along c). With the transitions between bands, the lowest plasmon lies at 15.76 eV, where the mean ε₁ rises through zero and ε₂, with the free electrons' part, is 0.15.", "Up to 8 eV, the mean ε₂ of the transitions between bands has a local peak of 41 at 1.8 eV. It is already over 1 at 0.3 eV, the lowest energy that is looked at, so no onset is given. A clear window, in which it stays under 1 just above the plasmon, is looked for only where the plasmon lies under 5 eV.", "Between 0.5 and 5 eV, a small sphere of it in water absorbs with its most prominent peak at 1.72 eV, where its cross-section for each volume is 2.9 μm² per μm³ and ε is −31 + 35i for the polarisation that absorbs most. By 5 eV that cross-section has risen further, to 25. The sphere's plasmon needs ε₁ near −3.5 and a small ε₂."]}, "run_times": {"this_property": ["r²SCAN single point with independent-particle optics (16 atoms, 256 k-points, 119 bands, k·p interpolation between the k-points): 71 s on 16 vCPUs (AMD EPYC)."]}}